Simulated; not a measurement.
{"formula": "Ba3Bi2", "space_group": "I-42d", "property": "effective masses", "method": {"name": "r²SCAN+rVV10 without spin–orbit coupling or phonons, as the bare bands' conductivity masses, averaged over each edge's carriers at 300 K", "program": "The DFT code and BoltzTraP2 26.3.1", "known_error": "In our tests on two lead chalcogenides, of whose gaps spin–orbit coupling takes much, masses without it were about four times the measured ones or more."}, "notes": ["A carrier's mass is the harmonic mean over directions.", "The distance to the next band is the least at one k-point, among the states within 0.1 eV of the edge.", "A density-of-states mass gives the effective density of states at 300 K, and can lie under the conductivity mass where a band isn't parabolic.", "Spin–orbit coupling splits a degenerate valence top, and can make the holes' density-of-states mass lighter.", "The calculated cell is nearly 3 copies of a smaller one. That folds the bands, so the next band can be the same one, brought from another wavevector.", "The remaining notes are on the crystal's structure and ground state.", "The ground state's band edges weren't searched for again with spin–orbit coupling, so its gap with that may be too wide. The ground state's two gaps alone don't show whether spin–orbit coupling has inverted the bands.", "Without spin–orbit coupling, the gap in r²SCAN+rVV10 of a compound of Pb, Bi or Po can be far wider than the real one, as it is in PbTe and Bi₂Te₃."], "caution": "Some of these results are doubtful; see the notes after them.", "structure": {"cell": {"a": 10.65, "c": 31.948}, "sites": [["Ba", "16e", 0.0685, 0.1814, 0.0663], ["Ba", "16e", 0.0727, 0.1868, 0.3921], ["Ba", "16e", 0.0833, 0.1592, 0.7326], ["Bi", "8c", 0, 0, 0.1654], ["Bi", "8d", 0.3795, 0.25, 0.125], ["Bi", "16e", 0.1405, 0.243, 0.2885]], "relaxed_in": "r²SCAN+rVV10", "starting_structure": "a guess, made by putting other elements into another crystal's structure, and relaxing or resizing it with learned potentials"}, "values": {"electron_mass_mₑ": 0.23, "electron_masses_by_direction_mₑ": {"in the ab plane": 0.28, "along c": 0.17}, "electron_density_of_states_mass_mₑ": 0.16, "effective_density_of_conduction_states_at_300_K_per_cm3": 1.7e+18, "distance_to_the_next_conduction_band_eV": 0.5, "hole_mass_mₑ": 0.62, "hole_masses_by_direction_mₑ": {"in the ab plane": 0.51, "along c": 1.1}, "hole_density_of_states_mass_mₑ": 0.93, "effective_density_of_valence_states_at_300_K_per_cm3": 2.2e+19, "distance_to_the_next_valence_band_eV": 0.0}, "ground_state": {"method": "r²SCAN+rVV10", "program": "dft", "energy_above_hull_meV_per_atom": 0, "magnetic_order": "none"}, "notes_on_the_results": {"notes": ["Spin–orbit coupling, which is left out, takes much of r²SCAN's gap, so the real masses may be far from these, and even several times lighter.", "Two bands meet at the valence top, to within 5 meV.", "The gap of these bands, 0.13 eV, is well under HSE06's, 0.33, so a light band's mass is probably too light."]}, "run_times": {"this_property": ["r²SCAN+rVV10 single point with band energies, 6 runs (40 atoms, 16 k-points): from 49 s (bands at 8 k-points) to 22 min (bands at 320 k-points) on 16 vCPUs (Intel Xeon), summing to 56 min.", "BoltzTraP2, band interpolation and Boltzmann transport (40 atoms, 11 bands, 158 irreducible k-points): 4 s on 4 vCPUs (Intel Xeon).", "Together these used 15 vCPU-hours."]}}